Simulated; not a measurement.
{"formula": "AgTiVO5", "space_group": "C2/c", "property": "refractive index and optical absorption", "method": {"name": "r²SCAN by independent particles, moved to HSE06's gap, without excitons, local fields, phonons or spin–orbit coupling", "program": "dft", "known_error": "In our tests on 54 crystals with direct gaps over 1.2 eV, it missed the refractive index measured below the gap by 3% on average, while Abbe numbers were about a quarter too high, and absorption near the edge was often only half the measured."}, "notes": ["The onsets share the error of HSE06's gap. In our tests on 25 oxides of early transition metals to which it gave 2 to 4 eV, HSE06 missed the measured gap, mostly an edge of absorption, by 0.4 eV on average, and was usually too wide.", "The remaining notes are on the crystal's structure and ground state.", "r²SCAN puts Cu's and Ag's filled d levels too high, so such a compound's gap is typically 0.8 to 1.5 eV too narrow, and can close."], "structure": {"cell": {"a": 6.849, "b": 8.91, "c": 7.201, "beta": 113.61}, "sites": [["Ag", "4e", 0, 0.3223, 0.25], ["Ti", "4a", 0, 0, 0], ["V", "4e", 0, 0.6787, 0.25], ["O", "4e", 0, 0.061, 0.25], ["O", "8f", 0.0977, 0.2067, 0.6161], ["O", "8f", 0.1994, 0.4328, 0.9123]], "relaxed_in": "r²SCAN", "starting_structure": "a calculated one from the Alexandria database"}, "values": {"refractive_index_at_long_wavelengths": 2.32, "electronic_permittivity": 5.36, "refractive_index_at_589_nm": 2.45, "refractive_index_at_589_nm_by_polarisation": {"nearly perpendicular to the bc plane": 2.37, "along b": 2.4, "at 4° from c": 2.58}, "birefringence_at_long_wavelengths": 0.156, "birefringence_at_589_nm": 0.203, "abbe_number": 11, "onset_of_direct_absorption_at_1_per_μm_eV": 3.08, "onset_above_band_gap_eV": 0.31, "onset_of_direct_absorption_at_10_per_μm_eV": 3.34, "direct_absorption_at_589_nm_per_μm": 0, "efficiency_of_an_ideal_solar_cell_0.5_μm_thick_by_direct_absorption_percent": 4.1}, "ground_state": {"method": "r²SCAN", "program": "dft", "energy_above_hull_meV_per_atom": 27, "magnetic_order": "none"}, "notes_on_the_results": {"notes": ["Every transition is moved up by 1.15 eV, which makes the least direct gap 2.85 eV, as in HSE06. The band gap in HSE06 is 2.78 eV, and without phonons nothing is absorbed between the two.", "The transition across r²SCAN's least direct gap, at Γ, is weak: its Kane energy 2|p|²/m is 0.05 eV, as a mean over polarisations. The first transition at that point whose mean Kane energy is 1 eV or more lies 2.86 eV higher.", "Some polarisation reaches 1 per μm at 2.91 eV, and at 3.25 eV all of them do, a spread of 0.34 eV. The first polarisation lies along b and the last at 8° from a, 90° apart.", "Up to 10 eV, the mean ε₂, smoothed, has a peak of 6.7 at 5.6 eV.", "Sunlight (AM1.5G) offers 3.3 mA/cm² above the band gap of 2.78 eV, of which a film 500 nm thick on a mirror, with no reflection at its front, absorbs 1.8 by direct transitions. With only the radiative loss of a perfect absorber with that gap, a film's efficiency would be 4.1%."]}, "run_times": {"this_property": ["HSE06 single point with band energies (16 atoms, 48 k-points, bands at 6 k-points): 27 s on 16 vCPUs (AMD EPYC).", "r²SCAN single point with independent-particle optics, 2 runs (16 atoms, 100 k-points): 24 s (1 k-point for the optics, 43 empty bands) and 5.8 min (66 empty bands) on 4 vCPUs (AMD EPYC).", "Together these used 32 vCPU-minutes."]}}